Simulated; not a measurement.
{"formula": "YSc2AuO", "space_group": "P4/mmm", "property": "plasma frequency and Fermi velocity", "method": {"name": "r²SCAN", "program": "The DFT code and BoltzTraP2 26.3.1", "known_error": "In our tests on 28 metals, its plasma frequencies missed the measured ones by 13% in the median and were mostly too high, most of all in the magnets Fe and FeSn, at 1.7 and 2.6 times the measured."}, "notes": ["BoltzTraP2 interpolated the bands from 540 irreducible k-points. The sums over the Fermi surface are at 300 K, without spin–orbit coupling. The plasma frequency is Drude's, unscreened. All electrons are taken to have one mean free path λ, which isn't calculated. Correlations that make electrons heavier are left out."], "values": {"plasma_frequency_eV": 2.65, "rms_fermi_velocity_1e5_m_per_s": 2.51, "resistivity_times_mean_free_path_1e-16_ohm_m2": 19.5, "lowest_plasma_frequency_eV": 2.59, "highest_plasma_frequency_eV": 2.77, "resistivity_times_mean_free_path_along_best_axis_1e-16_ohm_m2": 18.8, "resistivity_times_mean_free_path_along_worst_axis_1e-16_ohm_m2": 19.9}, "structure": {"cell": {"a": 4.389, "c": 4.658}, "sites": [["Y", "1a", 0, 0, 0], ["Sc", "2e", 0, 0.5, 0.5], ["Au", "1c", 0.5, 0.5, 0], ["O", "1b", 0, 0, 0.5]], "relaxed_in": "r²SCAN", "starting_structure": "a calculated one from the Alexandria database"}, "ground_state": {"method": "r²SCAN", "program": "dft", "energy_above_hull_meV_per_atom": 91, "magnetic_order": "none"}, "notes_on_the_results": {"notes": ["The plasma frequency is 2.59 eV in the ab plane and 2.77 along c, with a root mean square of 2.65. On their own k-mesh, these sums have 0.76 states per eV and atom at the Fermi level.", "The resistivity times λ is 19.9 × 10⁻¹⁶ Ω m² in the ab plane and 18.8 along c, with a harmonic mean of 19.5."]}, "run_times": {"this_property": ["r²SCAN single point with band energies, 4 runs (5 atoms, 490 k-points): from 8 s (bands at 320 k-points) to 20 s (bands at 220 k-points) on 4 vCPUs, summing to 61 s.", "r²SCAN single point with band energies (5 atoms, 490 k-points, bands at 540 k-points): 12 s on 16 vCPUs (AMD EPYC).", "BoltzTraP2, band interpolation and Boltzmann transport, 3 runs (5 atoms, 5 bands): from 4 s (90 irreducible k-points) to 6 s (540 irreducible k-points) on 4 vCPUs (AMD EPYC), summing to 15 s.", "Together these used 8.3 vCPU-minutes."]}}